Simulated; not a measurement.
{"formula": "Y(SO4)(OH)", "space_group": "P2_1/c", "property": "surface energy and band edges", "of": {"face": "(0 0 1)", "terminations": ["O, with YSO2H (out of YS2O4H2) at 1.15 Å, O (out of YO) at 1.50 Å and 2 O at 2.30 Å beneath it as cut", "O, with O at 0.43 Å, Y (out of YO) at 0.58 Å, SO2H (out of YS2O4H2) at 0.93 Å, O at 1.52 Å, O at 1.61 Å and O at 2.24 Å beneath it as cut"]}, "method": {"name": "r²SCAN on a slab", "program": "dft"}, "notes": ["The cut isn't flat, but goes round some atoms.", "The cut breaks 13.8 Y–O (2.30 to 2.71 Å) bonds per nm², besides 3.4 H···O (2.14 to 2.30 Å) hydrogen bonds, for the two new faces together.", "The slab's two sides differ, so its energy and stress are their means, and any pair of numbers is in the order of the terminations.", "The slab is bare and stoichiometric. A learned potential (PET-OMat) chose its cut and starting positions, from which r²SCAN relaxed it, with its middle held.", "The remaining notes are on the crystal's structure and ground state.", "The gap in r²SCAN is typically 20 to 30% too narrow, by our tests."], "caution": "Some of these results are doubtful; see the notes after them.", "values": {"mean_surface_energy_J_per_m2": null, "ionisation_energy_eV": null, "electron_affinity_eV": null}, "structure": {"cell": {"a": 7.966, "b": 10.943, "c": 10.993, "beta": 132.37}, "sites": [["Y", "4e", 0.2118, 0.0622, 0.3726], ["Y", "4e", 0.2787, 0.575, 0.5904], ["H", "4e", 0.0446, 0.1189, 0.8803], ["H", "4e", 0.4493, 0.5873, 0.1427], ["S", "4e", 0.1339, 0.1704, 0.6349], ["S", "4e", 0.4104, 0.6914, 0.3666], ["O", "4e", 0.0298, 0.5446, 0.6301], ["O", "4e", 0.0484, 0.5948, 0.902], ["O", "4e", 0.0977, 0.2004, 0.1576], ["O", "4e", 0.1243, 0.171, 0.4966], ["O", "4e", 0.2318, 0.6278, 0.3513], ["O", "4e", 0.3186, 0.7389, 0.2059], ["O", "4e", 0.3546, 0.1248, 0.7833], ["O", "4e", 0.4057, 0.1052, 0.072], ["O", "4e", 0.4857, 0.0124, 0.3572], ["O", "4e", 0.4956, 0.7059, 0.9815]], "relaxed_in": "r²SCAN", "starting_structure": "a measured one from the Crystallography Open Database", "slab": {"atoms": 128, "thickness_A": 16.2, "surface_cell": {"a": 7.97, "b": 10.94, "gamma": 90.0}}}, "ground_state": {"method": "r²SCAN", "program": "dft", "energy_above_hull_meV_per_atom": 0, "magnetic_order": "none"}, "notes_on_the_results": {"notes": ["More than 3.5 Å below the face, neighbouring atoms move 0.9 Å against each other as the slab relaxes, so it may no longer be a piece of this crystal. So its figures are unreliable, and none is given as a value."], "on_the_method": {"known_error": "None applies, since it gives no value."}}, "run_times": {"this_property": ["The learned potential PET-OMat, first guess at the structure, which DFT may not use (64 atoms): 19 s on 4 vCPUs (AMD EPYC).", "The learned potential PET-OMat, screening and relaxations of candidate slabs, 4 runs: from 5.7 min (at most 128 atoms, 1 face) to 24 min (at most 128 atoms, 8 faces) on 16 vCPUs, summing to 51 min.", "r²SCAN relaxation in a fixed cell, 5 runs (cell with vacuum): from 49 s (128 atoms, 6 k-points, 7 steps) to 4.6 min (192 atoms, 6 k-points, 8 steps) on 16 vCPUs, summing to 13 min.", "r²SCAN single point, 11 runs: from 24 s (64 atoms, 24 k-points) to 4.4 min (192 atoms, 6 k-points, cell with vacuum) on 16 vCPUs (Intel Xeon), summing to 19 min.", "r²SCAN single point with band energies, 4 runs: from 7 s (64 atoms, 12 k-points, bands at 1 k-point) to 6.3 min (192 atoms, 6 k-points, bands at 17 k-points, cell with vacuum) on 16 vCPUs (Intel Xeon), summing to 13 min.", "HSE06 single point (64 atoms, 8 k-points): 47 s on 32 vCPUs (Intel Xeon).", "HSE06 single point, 2 runs (128 atoms, cell with vacuum): 2.1 min (2 k-points) and 9.7 min (4 k-points) on 16 vCPUs (Intel Xeon).", "Together these used 29 vCPU-hours.", "These runs were for 3 cuts of its faces together."]}}